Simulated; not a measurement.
{"formula": "Ca3P4O13", "space_group": "C2/c", "property": "band gap under pressure", "method": {"name": "r²SCAN, from cells of slightly less and more volume with the shape and atoms relaxed, at 0 K", "program": "dft", "known_error": "In our tests of r²SCAN on nine mostly stiff crystals without moments, the gap's dE/d ln V was on average 1.0 eV from the measured one and its dE/dP 7 meV per GPa, though a soft crystal's error per GPa can be many times that."}, "notes": ["The remaining notes are on the crystal's structure and ground state.", "The gap in r²SCAN is typically 20 to 30% too narrow, by our tests."], "values": {"gap_slope_with_pressure_meV_per_GPa": 82.5, "gap_slope_with_log_volume_eV": -5.68, "least_direct_gap_slope_with_log_volume_eV": -5.85, "hydrostatic_bulk_modulus_GPa": 68.9}, "structure": {"cell": {"a": 13.632, "b": 8.175, "c": 9.371, "beta": 108.43}, "sites": [["Ca", "4e", 0, 0.0724, 0.25], ["Ca", "8f", 0.2059, 0.2031, 0.6871], ["P", "8f", 0.0852, 0.196, 0.9802], ["P", "8f", 0.1099, 0.473, 0.3546], ["O", "4e", 0, 0.4066, 0.25], ["O", "8f", 0.0271, 0.1438, 0.5829], ["O", "8f", 0.0822, 0.3937, 0.9546], ["O", "8f", 0.1489, 0.1155, 0.8932], ["O", "8f", 0.1286, 0.178, 0.1495], ["O", "8f", 0.1585, 0.3266, 0.4448], ["O", "8f", 0.1703, 0.4604, 0.7597]], "relaxed_in": "r²SCAN", "starting_structure": "a calculated one from the Open Quantum Materials Database"}, "ground_state": {"method": "r²SCAN", "program": "dft", "energy_above_hull_meV_per_atom": 26, "band_gap_eV": 6.1, "magnetic_order": "none"}, "notes_on_the_results": {"notes": ["With 2% less and more volume (steps of 0.02 in ln V), and the shape and atoms relaxed, the pressure changes by +1.44 and −1.32 GPa, which is a bulk modulus of 68.9 GPa. Each 1% of volume changes a by −0.01%, b by 0.70% and c by 0.23%, and the angles too.", "The r²SCAN gap changes by +115 meV when squeezed and by −112 meV when stretched, so dE/d ln V is −5.68 eV and dE/dP is 82.5 meV per GPa.", "The least direct gap changes by +119 meV when squeezed and by −115 meV when stretched, so its dE/d ln V is −5.85 eV and its dE/dP is 85.0 meV per GPa."]}, "run_times": {"this_property": ["r²SCAN relaxation in a fixed cell, 9 runs (40 atoms, 84 k-points): from 23 s (2 steps) to 1.7 min (8 steps) on 16 vCPUs, summing to 8.2 min.", "r²SCAN single point with band energies, 3 runs (40 atoms, 24 k-points): from 10 s (bands at 33 k-points) to 43 s (bands at 50 k-points) on 16 vCPUs, summing to 79 s.", "Together these used 2.6 vCPU-hours."]}}